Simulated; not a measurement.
{"step": "Co(CH2CHCH2)(CO)* → Co(CH2CHCH2)* + CO*", "face": "CoAl(110)", "about": "Part of a network of reactions for the thermal atomic layer deposition of CoAl on itself. The slab was cut from the crystal at rev-vdW-DF2's lattice (a = 2.839 Å), and is 6.2 Å thick, with its lowest 50% of atoms held and Al and Co outermost. It's the face that NiAl and RhAl have lowest in rev-vdW-DF2, and its surface energy is 5% above that of CoAl's own lowest, (210), at the middle of the film's range of chemical potentials. In rev-vdW-DF2's tests of this slab with Cl, CO and an adatom, a finer k-mesh than the energies' moved an energy of adsorption by up to 0.02 eV (0.8%), a wider cell (where the site was the same) by 0.006 eV (0.3%), and more held layers by 0.04 eV (1.9%), where the percentages are of those energies' mean size. The clean slab has no moment in rev-vdW-DF2, but r²SCAN+rVV10 has a magnetic state that is 41 meV an atom lower, which isn't used.", "method": "Plane-wave PAW DFT in our DFT code. rev-vdW-DF2 made the structures and vibrations, from starts that learned potentials proposed, and r²SCAN+rVV10, optB88-vdW and RPBE are single points on those structures. optB88-vdW is close kin to rev-vdW-DF2, so their agreement shows little, and RPBE has no dispersion, so it binds large fragments too weakly. A star marks what is adsorbed. Each fragment is alone in its cell on a clean face, where a film that grows is crowded and rough. Energies are electronic, with no zero-point energy unless they say so. The slab is Al32Co32, with its lowest 32 atoms held, in a cell of 0.91 nm² by 22.5 Å, with a dipole correction. Its k-mesh is 2×2 shifted for structures and 3×3 shifted for energies, which are extrapolated from a Gaussian smearing of 0.2 eV. Each energy had a search for lower electronic states. rev-vdW-DF2's also tested for a magnet, and the other methods have spin only where it found one. Wavenumbers are with the slab held still, so by the reduced mass the stretch of a bond to one of its atoms is too low, by up to about half where that atom is much the lighter. Reactants and products are each at their lowest found, and apart, from runs that aren't among those timed here. Atoms count as bonded within 1.22 times the sum of their covalent radii plus 0.1 Å, and hollows of different stacking aren't told apart.", "search": "The learned potential PET-MAD began 18 scans and 40 guesses with the bonds half made, and refined the lowest, which it also tried at 24 other places. Another learned potential climbed from 32 copies of the lowest tops. DFT tried 4 of the lowest paths, and a lower one may exist. Moves between sites and conformers are taken to be faster than the step. One calculator jumped between all these structures, which is the likely cause of any warning on its trajectory's energy.", "known_errors": ["Against 15 barriers of small molecules on Ru, Rh, Ir and NiAl, derived from measurements (three are those of functionals that match molecular beams, one of them RPBE), the mean absolute error was 0.41 eV (46% of the mean size) in rev-vdW-DF2, 0.50 (55%) in r²SCAN+rVV10, 0.35 (39%) in optB88-vdW and 0.16 (18%) in RPBE. On average rev-vdW-DF2 put the 7 from the gas 0.56 eV (77%) too low, the 5 splittings on the surface 0.29 eV (31%) too low and the 3 recombinations 0.28 eV (22%) too high. In rev-vdW-DF2, 29 differences between them of over 0.2 eV (0.87 on average) were 58% off, and 86% had the right sign. So rev-vdW-DF2 missed our pass mark (0.2 eV and 25%, with differences under 50% off and 85% right in sign). RPBE met it. Trends between faces are barely tested. No measured case had a halogen, a precursor or a large ligand, or was on Mo or a silicide.", "In all 26 whole reactions that were checked against tabulated enthalpies (of metal halides, carbonyls and RuO₄), all four methods put the way from the gaseous precursor to the film too far uphill, by a mean 1.6 to 1.9 eV a molecule (47% to 57% of the mean size). Their spread doesn't show this error, and how it's shared among the steps is unknown.", "A random 162 steps were searched again on PET-MAD alone, about three times as hard and from another seed. In rev-vdW-DF2 its top was over 0.1 eV lower (about 14% of a typical barrier) in 24, and that much higher in 11. Only 10 of the lower ones were converged saddles that lead to the products, and those were at most 0.5 eV lower.", "As a test of the program alone, VASP made r²SCAN+rVV10 single points on the same structures for 1099 steps of smaller fragments without spin. Its barriers differed from our DFT code's by a mean 0.004 eV (0.6% of their mean size), and by at most 0.03."], "outcome": "The top is a saddle that was converged on DFT's forces, with a negative curvature along its mode. DFT relaxations from its two sides gave the structures before and after it. Those could stop at 0.05 eV/Å, so either may be a shelf and no true minimum.", "top_above_the_reactants_eV": {"optB88-vdW": 0.3, "RPBE": 0.05}, "reaction_energy_eV": {"rev-vdW-DF2": -0.24, "r²SCAN+rVV10": -0.17, "optB88-vdW": -0.43, "RPBE": -1.04, "range": "0.87 eV, 185% of their mean size (0.26 eV without RPBE)", "signs": "agree"}, "rates": {"about": "By transition-state theory, at kT/h over the highest in free energy of the top and the two sides, with no tunnelling, diffusion or count of equivalent paths. Where two fragments meet, a constant is per site, and is to be multiplied by both coverages. The adsorbate's atoms vibrate harmonically on a rigid slab, with imaginary modes and those under 50 cm⁻¹ raised to that, which understates the entropy of what is loosely bound.", "°C": [200, 300, 400], "forward": {"rev-vdW-DF2_zero_point_change_to_the_top_eV": -0.05, "rev-vdW-DF2_prefactor_over_the_top_at_300_°C_per_s": "1.7e+13", "log10_rate_constant_per_s": {"rev-vdW-DF2": [10.1, 10.7, 11.1], "r²SCAN+rVV10": [9.9, 10.5, 11.0], "optB88-vdW": [10.5, 11.0, 11.4], "RPBE": [13.0, 13.1, 13.1], "range": [3.1, 2.6, 2.1], "range_without_RPBE": [0.6, 0.5, 0.4]}}, "backward": {"rev-vdW-DF2_zero_point_change_to_the_top_eV": -0.09, "rev-vdW-DF2_prefactor_over_the_top_at_300_°C_per_s": "8.3e+10", "log10_rate_constant_per_s": {"rev-vdW-DF2": [5.9, 6.7, 7.3], "r²SCAN+rVV10": [6.4, 7.1, 7.7], "optB88-vdW": [4.2, 5.3, 6.1], "RPBE": [0.2, 2.1, 3.4], "range": [6.2, 5.0, 4.3], "range_without_RPBE": [2.2, 1.8, 1.6]}}}, "in_rev-vdW-DF2": {"apart": {"Co(CH2CHCH2)(CO)*": "Co to 2 Al and 2 Co; C to 1 Co (×3); C to 1 Al and 2 Co", "Co(CH2CHCH2)*": "Co to 2 Al and 2 Co", "CO*": "C to 1 Co"}, "along_the_path": {"before": {"eV_against_the_top_on_the_structures_mesh": -0.16, "parting_Co1–C10_Å": 1.95, "bonded": "Co to 1 Al and 2 Co; C to 1 Co (×2); C to 1 Al and 2 Co; H to 1 Co"}, "top": {"eV_against_the_top_on_the_structures_mesh": 0.0, "parting_Co1–C10_Å": 2.59, "bonded": "Co to 2 Al and 2 Co; C to 1 Co (×2); C to 1 Al and 2 Co; H to 1 Co"}, "after": {"eV_against_the_top_on_the_structures_mesh": -0.19, "parting_Co1–C10_Å": 3.25, "bonded": "Co to 2 Al and 2 Co; C to 1 Co; C to 1 Al and 2 Co; H to 1 Co; C to 2 Co"}}, "at_the_top": {"bonds_to_the_slab_Å": {"Co1–Co(s)": [2.15, 2.4], "Co1–Al(s)": [2.31, 2.75], "C5–Co(s)": [2.06], "C7–Co(s)": [2.06, 2.16], "C7–Al(s)": [2.36], "H8–Co(s)": [1.75], "C10–Co(s)": [1.73]}, "own_bonds_Å": {"Co1–C2": 1.95, "C2–C5": 1.51, "C5–C7": 1.46, "C7–H8": 1.17, "C10–O11": 1.18}, "bader_charge_e": -1.4, "bader_charges_e": {"Co1": -0.14, "C2": -0.29, "C5": -0.15, "C7": -0.45, "C10": 0.66, "O11": -1.13}, "work_function_eV": {"clean": 5.0, "with_it": 4.45}, "d_band_centre_of_the_bonded_atoms_when_clean_eV": -0.72, "moment_of_the_cell_μB": 2.01, "largest_move_of_a_slab_atom_Å": 0.32, "wavenumbers_cm-1": "40i 70 110 130 165 207 218 244 326 335 397 422 446 460 463 520 744 801 899 962 1023 1113 1121 1137 1304 1348 1357 1866 2230 2844 2876 2907 3010", "structure_Å": "Co1 0.00 0.00 1.46; C2 1.58 -0.68 2.39; H3 1.08 -1.49 2.97; H4 1.68 0.22 3.03; C5 2.94 -1.13 1.92; H6 3.76 -0.67 2.47; C7 3.17 -2.52 1.52; H8 2.21 -3.18 1.62; H9 3.97 -3.03 2.10; C10 -1.77 -1.88 1.61; O11 -1.99 -2.18 2.73; Al(s) -2.03 1.15 0.00; Al(s) 1.18 -1.14 -0.16; Co(s) 0.49 1.31 -0.17; Co(s) -1.38 -1.33 0.02; Co(s) 3.61 -1.24 -0.04; Al(s) 4.58 -3.53 -0.08; Co(s) 2.08 -3.42 -0.11"}}, "doubts": ["Some of these results are doubtful; see the notes after them."], "notes_on_the_results": {"doubts": ["Co(CH2CHCH2)* has a moment, but r²SCAN+rVV10 would make the whole slab a magnet. So that method ran without spin, and its energy includes rev-vdW-DF2's change with spin, of -0.08 eV.", "Co(CH2CHCH2)* had the program's warning on its electronic state: lower energy magnetic state.", "The top has a moment, but r²SCAN+rVV10 would make the whole slab a magnet. So that method ran without spin, and its energy includes rev-vdW-DF2's change with spin, of -0.15 eV.", "The top had the program's warning on its electronic state: unconfirmed state."]}, "run_times": ["a search for a fragment's poses with the learned potential PET-MAD (75 atoms): 693 s on 16 vCPUs (AMD EPYC).", "a search for a step's saddles with the learned potential PET-MAD (75 atoms): 857 s on 16 vCPUs (AMD EPYC).", "rev-vdW-DF2 search for a saddle and its ends in our DFT code, with the learned potential PET-MAD choosing the steps, 2 runs (75 atoms): 292 to 2,310 s each on 16 vCPUs (AMD EPYC).", "rev-vdW-DF2 relaxation of a slab in our DFT code (64 atoms): 17 s on 16 vCPUs (AMD EPYC).", "rev-vdW-DF2 single point on a slab in our DFT code, with a search for lower electronic states, 4 runs (64 to 75 atoms): 11 to 598 s each on 16 vCPUs (AMD EPYC).", "r²SCAN+rVV10 single point on a slab in our DFT code, with a search for lower electronic states, 2 runs (64 to 75 atoms): 62 to 162 s each on 16 vCPUs (AMD EPYC).", "optB88-vdW single point on a slab in our DFT code, with a search for lower electronic states, 2 runs (64 to 75 atoms): 23 to 726 s each on 16 vCPUs (AMD EPYC).", "RPBE single point on a slab in our DFT code, with a search for lower electronic states, 2 runs (64 to 75 atoms): 15 to 658 s each on 16 vCPUs (AMD EPYC).", "searches for saddles and their ends with a learned potential, and not DFT (75 atoms): 13 s on one shared H100.", "rev-vdW-DF2 force constants of an adsorbate by finite differences in our DFT code, 2 runs (75 atoms): 581 to 1,167 s each on 16 vCPUs (AMD EPYC, Intel Xeon)."]}